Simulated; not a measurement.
{"formula": "CaGa2", "space_group": "Imma", "property": "orbital make-up of the electronic states", "method": {"name": "r²SCAN, with Löwdin's projections of the states", "program": "our DFT code", "known_error": "In our tests on 61 crystals, our DFT code and VASP agreed within 0.05 eV on a centre and 1 point on a share nine times in ten, but another choice of orbitals often changes a share by 10 to 60% of itself, and typically moves a centre by 0.1 eV, or by 0.3 for an early metal's d and 0.7 for a metal's p."}, "notes": ["Our DFT code projects the states on free atoms' orbitals, made orthogonal by Löwdin's method, and our own script averages over energy, so counts and shares are approximate.", "A shell's centre is the mean energy of the middle 80% of its filled states, over all its element's atoms, and its marks are the means around their 10% and 90% points. Its count includes its share of the bonds, so a formally empty shell has one too.", "Energies are from the Fermi level, and states are counted down to −17 eV. A shell may have gaps between its marks, so its centre is a mean and needn't be a level. Weight in a distant band can pull a mark far out, and the centre too.", "Densities of states are of both spins, and are converged to about 5%, except beside narrow peaks and in dips. Those at the Fermi level are averaged over about 0.1 eV, so beside a steep edge they take in its tail.", "The rest of the states lies in shells that aren't named, such as most elements' outer s, or in no orbital, as between the atoms. Most metals' empty p shells aren't projected on, so their neighbours' counts and shares take in part of that weight.", "The empty d shell of Ca is projected on for the shares, and not for the counts.", "The d shell of Ca is wide enough to take in part of the neighbours' states, so its weight at the Fermi level can be too high."], "caution": "The crystal's structure or ground state is in some doubt; see the notes after the results.", "structure": {"cell": {"a": 4.51, "b": 7.348, "c": 7.588}, "sites": [["Ca", "4e", 0, 0.25, 0.0431], ["Ga", "8h", 0, 0.0615, 0.661]], "relaxed_in": "r²SCAN", "starting_structure": "a calculated one from the Alexandria database"}, "values": {"filled_shells": {"Ga 4s": {"electrons_per_atom": 1.2, "centre_eV": -6.92, "lower_mark_eV": -9.6, "upper_mark_eV": -2.9}, "Ga 4p": {"electrons_per_atom": 2.5, "centre_eV": -3.13, "lower_mark_eV": -7.5, "upper_mark_eV": -0.9}}, "states_at_the_fermi_level_per_eV_per_atom": 0.26, "mean_states_per_eV_per_atom_in_ranges_from_the_fermi_level": {"−1.5 to 0 eV": 0.31, "−0.3 to 0 eV": 0.2, "0 to 0.3 eV": 0.34, "0 to 1.5 eV": 0.47}, "shares_at_the_fermi_level_percent": {"Ga 4p": 48, "Ca 3d": 31, "Ga 4s": 14, "the rest": 7}, "states_at_the_fermi_level_per_eV_per_atom_of_its_element": {"Ca 3d": 0.24, "Ga 4s": 0.054, "Ga 4p": 0.18}}, "ground_state": {"method": "r²SCAN", "program": "our DFT code", "energy_above_hull_meV_per_atom": 22, "magnetic_order": "none"}, "notes_on_the_results": {"notes": ["Within 1.5 eV of the Fermi level the density of states, per eV and atom and averaged over about 0.1 eV, is highest (0.58) at +0.85 eV. Within 1.5 eV of the Fermi level it is lowest (0.17) at −0.30 eV.", "The remaining notes are on the crystal's structure and ground state.", "The crystal lies 22 meV per atom above another structure of this formula, one from the Materials Project in space group P6_3/mmc."]}, "run_times": {"this_property": ["Our DFT code, r²SCAN single point with density of states, 2 runs (6 atoms, 9×9×9 k-mesh, 17×17×17 k-mesh for the density of states): 14 to 42 s each on 16 vCPUs.", "Of these, the runs added for the analysis of the shells (methods run: r²SCAN) used 11 vCPU-minutes.", "Of these, the runs added for the analysis of the Fermi level (methods run: r²SCAN) used 3.7 vCPU-minutes.", "A calculation may also rest on runs that weren't added for it."]}}